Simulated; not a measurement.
{"material": "amorphous SiO₂/largely crystalline HfO₂ with an oxide layer of 50% Dy and 50% Ti", "family": "dipole layers between amorphous silica and largely crystalline hafnia", "design": {"dopant": "Dy", "codopant": "Ti", "share": 50}, "added_cations_1e14_per_cm2": {"Dy": 3.63, "Ti": 3.63}, "method": "Learned potentials made this structure. NEP89 quenched the two films, and PET-MAD relaxed them, and then, with every mass set to 25 u, melted the middle of the stack at 5000 K, held it at 3200 K for 4.5 ps, cooled it to 1400 K in 9 ps and then to 100 K, and relaxed it. r²SCAN in our DFT code at 500 eV (PAW, Γ point, dipole correction) then relaxed it for up to 12 steps, towards 0.12 eV/Å. Atoms tagged 0 stayed where the potentials put them, and those tagged 2 moved as one body. The undoped stacks' and crystalline oxides' values were calculated beforehand in our DFT code, with the same PAW files. A threshold shift is the vacuum step of a blank, which is the same stack with a layer of HfO₂, less this stack's. The learned potential is poor for open 4f shells, so it melted Y in place of Dy, and only the DFT relaxation tells the two apart. There Dy is trivalent, with its 4f electrons held in the core, so their levels are left out of the gap.", "check_against_measurements": "This method missed its check: for six elements, differences between mean shifts were 0.32 V off, where 0.25 was allowed and predicting no change gives 0.44. That supports a large change's direction, and not its size. The other quantities are unchecked. Measured with Dy alone, in other stacks: about −0.25 V from a 1 nm cap, of which an unknown share reached the interface (Van Elshocht et al., Journal of Vacuum Science and Technology B 27, 209, 2009). Measured with Ti alone, in other stacks: about +0.25 V for 1 nm of its oxide (Maeng et al., Applied Physics Letters 96, 082905, 2010).", "limits": "There is no silicon channel, gate metal or fixed charge, and the layer was put at the interface by hand. The potentials have no explicit long-range electrostatics. PET-MAD's energies favour large dipoles more than r²SCAN's do, so it probably exaggerates differences between layers. The slab's free faces can set its gap. The melt's height is fixed by an assumed volume for each oxide, which the added thickness mostly repeats.", "note": "This is one small glass. Its step scatters from glass to glass by 0.6 to 1.2 V, depending on the layer, so only the mean of many is a prediction. A state's shares are as our DFT code divides it among the atoms, and another division would give other shares.", "caution": "Some of these results are doubtful; see the notes after them.", "zero_of_the_shifts": "The blank only adds HfO₂ to HfO₂, which should shift nothing, yet its vacuum step lies 0.26 ± 0.05 V from that of the stack with no layer, for an unknown cause. So the zero of these shifts is unsure by about that much, and those from the blank were mostly more negative than the measured ones. This layer's mean shift is negative from the blank and positive from the stack with no layer, so the calculation doesn't show which way it moves a threshold.", "threshold_shift_of_all_cells_V": {"mean": -0.219, "standard_error": 0.068, "cells": 127, "mean_from_the_stack_with_no_layer": 0.053}, "r2SCAN": {"vacuum_step_hafnia_less_silica_eV": -0.618, "slab_gap_eV": 2.99, "highest_filled_state_shares": {"O": 0.95, "Si": 0.0, "Hf": 0.05, "Ti": 0.0, "Dy": 0.0}, "lowest_empty_state_shares": {"O": 0.22, "Si": 0.01, "Hf": 0.03, "Ti": 0.74, "Dy": 0.01}, "threshold_shift_V": -0.804, "largest_force_left_eV_per_angstrom": 0.044, "dopants": {"Dy": {"effective_coordination_number": 5.19, "oxygen_bond_angstrom": 2.254, "share_of_its_oxygens_on_Si": 0.3, "share_of_its_oxygens_on_Hf": 0.55}, "Ti": {"effective_coordination_number": 3.99, "oxygen_bond_angstrom": 1.823, "share_of_its_oxygens_on_Si": 0.44, "share_of_its_oxygens_on_Hf": 0.5}}, "Si_O_Si_bridges": 42, "oxygens_on_one_Si": 12, "O_O_bonds": 0}, "structure_from_the_learned_potentials": {"cell_angstrom": [10.5, 10.5, 29.0], "elements": "O O Si O O O O O O Si Si O Si Si Si O O O Si O O O Si O O O Si Si O O Si O O O Si O Si O O Si O O O O O Si O Si O Si Si O O Si Si Si O O O O O Si O O O O Si Si O O O O Hf Hf O Hf O O Hf O Hf O O Hf Hf O Hf O Hf O O O O O O Hf O O O O O Hf O Hf O O Hf Hf O O Hf O O O O O O O O O Hf O O O O Hf O O Hf Hf Hf O O Hf O Hf Hf O O O O O Hf O Ti O Ti O O O O O O O Ti O Dy Ti O Dy O O O Dy Dy O", "tags": "1000010001111101010001000001111010010001110111011001110010010001001010101112121211112221212222111111221111212121222121221211221211112222222211221111111111111111111111", "positions_angstrom": [[5.466, 4.257, 10.114], [2.27, 1.735, 8.308], [4.449, 5.534, 6.11], [8.019, 7.15, 5.117], [8.524, 3.012, 6.342], [0.355, 4.752, 10.438], [5.318, 6.712, 5.369], [0.569, 9.319, 8.557], [6.514, 10.289, 7.608], [3.118, 0.836, 9.364], [8.857, 7.112, 11.827], [5.744, 8.376, 9.473], [10.271, 1.842, 12.298], [2.754, 1.705, 12.186], [6.81, 8.898, 8.425], [1.301, 1.585, 12.944], [5.598, 1.404, 5.744], [8.315, 9.084, 9.057], [6.651, 0.181, 6.009], [6.735, 7.722, 7.315], [9.37, 0.597, 7.761], [4.239, 10.494, 15.349], [8.494, 4.187, 7.454], [1.124, 5.967, 8.233], [9.398, 8.479, 6.808], [2.342, 7.92, 7.086], [1.857, 1.486, 6.72], [9.686, 3.675, 10.102], [4.467, 7.925, 11.599], [8.822, 5.794, 12.717], [6.62, 3.682, 11.131], [7.057, 4.287, 8.155], [2.826, 10.49, 17.79], [2.818, 5.676, 6.016], [5.484, 4.293, 8.499], [6.454, 2.085, 11.367], [4.62, 2.615, 6.242], [8.17, 0.663, 5.573], [8.886, 5.684, 7.038], [5.913, 8.394, 11.068], [6.164, 4.373, 12.554], [6.81, 5.226, 15.726], [1.88, 10.378, 6.488], [4.206, 0.982, 12.445], [10.25, 2.321, 10.754], [0.733, 6.239, 9.878], [4.791, 5.529, 7.705], [2.971, 7.305, 11.889], [6.148, 9.973, 11.382], [1.972, 9.331, 7.721], [1.638, 6.504, 6.766], [8.161, 3.963, 10.699], [9.363, 8.318, 12.834], [9.764, 1.418, 18.817], [9.27, 1.555, 6.438], [6.573, 7.714, 5.695], [9.88, 7.048, 10.473], [0.367, 1.914, 6.161], [4.869, 4.063, 5.51], [4.654, 1.067, 9.834], [4.868, 2.918, 7.844], [9.285, 6.987, 6.156], [3.149, 9.836, 8.713], [6.458, 2.688, 14.945], [9.59, 3.572, 8.482], [6.321, 9.27, 5.223], [5.38, 0.876, 11.28], [9.541, 9.507, 8.064], [2.309, 1.167, 10.731], [3.066, 2.214, 5.922], [2.085, 6.86, 10.559], [0.346, 6.641, 5.764], [4.999, 1.098, 19.137], [8.505, 4.694, 19.621], [9.311, 10.068, 14.977], [3.208, 0.656, 22.346], [8.138, 8.369, 18.112], [8.457, 9.748, 21.867], [4.887, 8.293, 20.048], [6.706, 7.343, 23.88], [8.141, 9.569, 19.787], [9.173, 2.86, 19.107], [4.56, 2.92, 19.53], [5.637, 3.769, 16.553], [10.207, 5.904, 22.357], [3.203, 4.53, 23.83], [8.461, 3.239, 23.453], [6.603, 4.362, 18.214], [4.959, 8.491, 23.451], [6.777, 5.494, 20.326], [1.459, 7.02, 22.064], [4.956, 1.774, 22.06], [4.958, 7.022, 22.062], [3.205, 9.78, 23.814], [0.333, 8.52, 19.314], [10.336, 6.002, 16.63], [5.1, 9.519, 18.466], [8.874, 5.738, 17.956], [1.268, 0.028, 15.39], [9.789, 4.477, 15.51], [10.206, 7.342, 23.88], [3.208, 5.903, 22.357], [2.811, 8.404, 19.758], [4.908, 4.837, 19.594], [5.137, 6.81, 18.825], [10.08, 0.492, 20.166], [6.707, 5.906, 22.354], [4.032, 9.116, 16.719], [10.211, 2.089, 23.873], [4.148, 4.659, 14.952], [8.458, 8.494, 23.452], [4.095, 4.754, 17.528], [8.462, 4.498, 21.874], [1.462, 1.774, 22.055], [1.453, 9.745, 21.866], [6.828, 8.33, 20.406], [6.71, 9.786, 23.823], [6.755, 0.582, 20.099], [4.963, 9.746, 21.868], [10.212, 4.532, 23.831], [1.634, 10.067, 19.548], [3.208, 2.086, 23.88], [5.522, 1.716, 17.216], [4.833, 7.312, 16.245], [4.953, 4.496, 21.874], [4.957, 3.239, 23.455], [10.193, 5.787, 20.238], [6.708, 4.532, 23.825], [3.159, 6.097, 16.323], [6.036, 0.762, 15.332], [1.401, 6.817, 19.675], [2.075, 2.722, 15.862], [8.456, 7.023, 22.062], [10.209, 0.654, 22.347], [6.707, 2.092, 23.876], [1.458, 8.489, 23.451], [6.707, 0.657, 22.348], [3.21, 7.34, 23.883], [10.207, 9.784, 23.822], [8.459, 1.774, 22.06], [3.174, 5.826, 20.264], [3.301, 0.553, 20.249], [1.46, 3.238, 23.453], [1.458, 4.494, 21.872], [8.638, 9.428, 16.69], [7.266, 7.579, 11.481], [1.868, 1.102, 16.569], [0.716, 1.271, 18.114], [9.707, 7.782, 16.031], [3.441, 5.893, 12.6], [3.086, 3.256, 12.616], [1.486, 5.858, 15.146], [2.398, 8.08, 16.243], [2.12, 8.193, 12.883], [8.536, 9.917, 13.38], [9.731, 2.986, 13.291], [0.874, 8.545, 14.593], [4.344, 4.516, 13.183], [6.935, 9.654, 16.228], [6.787, 6.655, 17.394], [1.525, 6.037, 17.819], [9.42, 0.506, 12.28], [8.775, 0.369, 17.999], [8.038, 4.334, 14.133], [1.064, 3.808, 14.362], [6.899, 0.027, 13.7]]}, "structure_after_r2SCAN": {"cell_angstrom": [10.5, 10.5, 29.0], "elements": "O O Si O O O O O O Si Si O Si Si Si O O O Si O O O Si O O O Si Si O O Si O O O Si O Si O O Si O O O O O Si O Si O Si Si O O Si Si Si O O O O O Si O O O O Si Si O O O O Hf Hf O Hf O O Hf O Hf O O Hf Hf O Hf O Hf O O O O O O Hf O O O O O Hf O Hf O O Hf Hf O O Hf O O O O O O O O O Hf O O O O Hf O O Hf Hf Hf O O Hf O Hf Hf O O O O O Hf O Ti O Ti O O O O O O O Ti O Dy Ti O Dy O O O Dy Dy O", "tags": "1000010001111101010001000001111010010001110111011001110010010001001010101112121211112221212222111111221111212121222121221211221211112222222211221111111111111111111111", "positions_angstrom": [[5.487, 4.219, 10.117], [2.27, 1.735, 8.308], [4.449, 5.534, 6.11], [8.019, 7.15, 5.117], [8.524, 3.012, 6.342], [0.404, 4.671, 10.428], [5.318, 6.712, 5.369], [0.569, 9.319, 8.557], [6.514, 10.289, 7.608], [3.14, 0.834, 9.354], [8.869, 6.983, 11.806], [5.752, 8.373, 9.472], [10.354, 1.714, 12.274], [2.829, 1.655, 12.186], [6.81, 8.898, 8.425], [1.39, 1.531, 12.951], [5.598, 1.404, 5.744], [8.316, 9.082, 9.052], [6.651, 0.181, 6.009], [6.735, 7.722, 7.315], [9.37, 0.597, 7.761], [4.523, 10.247, 15.339], [8.494, 4.187, 7.454], [1.124, 5.967, 8.233], [9.398, 8.479, 6.808], [2.342, 7.92, 7.086], [1.857, 1.486, 6.72], [9.712, 3.615, 10.104], [4.513, 7.821, 11.579], [8.82, 5.642, 12.657], [6.651, 3.614, 11.119], [7.057, 4.287, 8.155], [3.082, 10.245, 17.807], [2.818, 5.676, 6.016], [5.484, 4.293, 8.499], [6.492, 2.014, 11.33], [4.62, 2.615, 6.242], [8.17, 0.663, 5.573], [8.886, 5.684, 7.038], [5.95, 8.327, 11.068], [6.23, 4.27, 12.564], [6.998, 5.018, 15.785], [1.88, 10.378, 6.488], [4.26, 0.908, 12.43], [10.265, 2.25, 10.748], [0.76, 6.169, 9.885], [4.791, 5.529, 7.705], [3.024, 7.21, 11.888], [6.162, 9.902, 11.407], [1.972, 9.331, 7.721], [1.638, 6.504, 6.766], [8.183, 3.89, 10.677], [9.427, 8.127, 12.838], [10.049, 1.142, 18.865], [9.27, 1.555, 6.438], [6.573, 7.714, 5.695], [9.893, 6.955, 10.45], [0.367, 1.914, 6.161], [4.869, 4.063, 5.51], [4.686, 1.024, 9.814], [4.868, 2.918, 7.844], [9.285, 6.987, 6.156], [3.149, 9.836, 8.713], [6.656, 2.496, 14.949], [9.59, 3.572, 8.482], [6.321, 9.27, 5.223], [5.417, 0.808, 11.256], [9.541, 9.507, 8.064], [2.35, 1.171, 10.724], [3.066, 2.214, 5.922], [2.124, 6.756, 10.573], [0.346, 6.641, 5.764], [5.339, 0.812, 19.175], [8.804, 4.412, 19.665], [9.622, 9.85, 15.005], [3.523, 0.326, 22.384], [8.406, 8.104, 18.101], [8.772, 9.418, 21.905], [5.186, 8.063, 20.079], [7.021, 7.013, 23.918], [8.505, 9.23, 19.818], [9.433, 2.576, 19.138], [4.82, 2.622, 19.518], [5.883, 3.531, 16.608], [10.522, 5.574, 22.395], [3.518, 4.2, 23.868], [8.776, 2.909, 23.491], [6.866, 4.094, 18.247], [5.274, 8.161, 23.489], [7.082, 5.191, 20.359], [1.774, 6.69, 22.102], [5.271, 1.444, 22.098], [5.273, 6.692, 22.1], [3.52, 9.45, 23.852], [0.574, 8.254, 19.437], [10.558, 5.772, 16.645], [5.374, 9.251, 18.47], [9.138, 5.479, 18.006], [1.568, -0.132, 15.429], [9.928, 4.312, 15.48], [10.521, 7.012, 23.918], [3.523, 5.573, 22.395], [3.092, 8.096, 19.71], [5.187, 4.538, 19.658], [5.396, 6.514, 18.933], [10.39, 0.231, 20.207], [7.022, 5.576, 22.392], [4.271, 8.891, 16.732], [10.526, 1.759, 23.911], [4.325, 4.508, 14.953], [8.773, 8.164, 23.49], [4.35, 4.501, 17.556], [8.778, 4.168, 21.912], [1.777, 1.444, 22.093], [1.768, 9.415, 21.904], [7.139, 8.027, 20.395], [7.025, 9.456, 23.861], [7.08, 0.261, 20.132], [5.278, 9.416, 21.906], [10.527, 4.202, 23.869], [1.94, 9.778, 19.575], [3.522, 1.756, 23.918], [5.82, 1.449, 17.243], [5.053, 7.066, 16.359], [5.268, 4.166, 21.912], [5.272, 2.909, 23.493], [10.494, 5.472, 20.275], [7.023, 4.202, 23.863], [3.374, 5.857, 16.382], [6.291, 0.556, 15.349], [1.688, 6.518, 19.727], [2.246, 2.566, 15.89], [8.771, 6.692, 22.1], [10.524, 0.324, 22.385], [7.022, 1.762, 23.914], [1.773, 8.159, 23.489], [7.022, 0.327, 22.386], [3.525, 7.01, 23.921], [10.522, 9.454, 23.86], [8.774, 1.443, 22.098], [3.437, 5.502, 20.302], [3.646, 0.197, 20.279], [1.775, 2.908, 23.491], [1.773, 4.164, 21.91], [8.888, 9.182, 16.698], [7.297, 7.487, 11.439], [2.14, 0.936, 16.621], [0.994, 1.05, 18.153], [9.949, 7.55, 16.05], [3.495, 5.822, 12.641], [3.165, 3.197, 12.617], [1.69, 5.615, 15.196], [2.63, 7.863, 16.247], [2.186, 8.121, 12.868], [8.79, 9.762, 13.417], [9.78, 2.799, 13.305], [1.098, 8.394, 14.684], [4.432, 4.445, 13.194], [7.205, 9.444, 16.214], [7.023, 6.392, 17.491], [1.756, 5.805, 17.851], [9.675, 0.284, 12.234], [9.08, 0.082, 18.043], [8.147, 4.172, 14.13], [1.185, 3.6, 14.38], [7.164, -0.1, 13.685]]}, "notes_on_the_results": {"known_limit": "Where our DFT code holds a lanthanide's 4f shell in the core, it uses pslibrary's PAW files with an added f projector. That projector was set by agreement with VASP, so a repeat in VASP isn't wholly independent. "}, "run_times": ["melt and quench of 2 cells with the learned potential PET-MAD, 64 runs (166 atoms): 2,446 to 5,198 s each on 4 vCPUs (AMD EPYC, Intel Xeon).", "r²SCAN relaxation in our DFT code, 127 runs (166 atoms): 114 to 1,018 s each on 16 vCPUs (AMD EPYC, Intel Xeon).", "HSE06 single point in our DFT code, 4 runs (166 atoms): 541 to 1,932 s each on 16 vCPUs (AMD EPYC, Intel Xeon)."]}